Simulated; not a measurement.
{"formula": "LiTaSiO5", "space_group": "C2/c", "property": "large polarons", "method": {"name": "r²SCAN, by Fröhlich's model and Feynman's solution of it, from the band masses, the Born charges and the vibrations at Γ", "program": "dft", "known_error": "In our tests on six simple semiconductors and halides, the electrons' coupling lay within 20% of the value that follows from measurements in five (listed by Devreese, arXiv:cond-mat/0004497) and was half of it in CuCl (whose measured phonon we took from memory), and holes, edges of d or f bands and compounds of Pb, Bi or Po weren't tested."}, "notes": ["Spin–orbit coupling is left out. Where an edge is made of the levels of Ta, other than s levels, it can change that carrier's mass severalfold, and the other values change with the mass.", "Masses are in electron masses, at the polar phonons' energy from each band edge, and α is the Fröhlich coupling. The model leaves out short-range forces, which can trap a carrier whatever its α.", "Here k is in the reciprocal vectors of the cell that is given.", "The remaining notes are on the crystal's structure and ground state.", "In a wide-gap oxide of Ti, V, Nb, Ta, Mo or W, the gap in r²SCAN is typically 0 to 15% below the measured edge of absorption, by our tests."], "caution": "Some of these results are doubtful; see the notes after them.", "values": {"electron_frohlich_coupling": null, "electron_polaron_binding_meV": null, "electron_polaron_mass_m_e": null, "hole_frohlich_coupling": null, "hole_polaron_binding_meV": null, "hole_polaron_mass_m_e": null, "mean_longitudinal_polar_phonon_meV": null}, "structure": {"cell": {"a": 7.423, "b": 7.949, "c": 7.421, "beta": 119.16}, "sites": [["Li", "4e", 0, 0.3166, 0.25], ["Ta", "4a", 0, 0, 0], ["Si", "4e", 0, 0.6422, 0.25], ["O", "4e", 0, 0.0761, 0.25], ["O", "8f", 0.0137, 0.2391, 0.5786], ["O", "8f", 0.1933, 0.488, 0.8542]], "relaxed_in": "r²SCAN", "starting_structure": "a calculated one from the Materials Cloud three-dimensional crystals database, as copied in the data set Massive Atomic Diversity"}, "ground_state": {"method": "r²SCAN", "program": "dft", "energy_above_hull_meV_per_atom": 6, "magnetic_order": "none"}, "notes_on_the_results": {"notes": ["A vibration at Γ is imaginary, at 162i cm⁻¹, so the crystal would distort. That vibration's kinetic energy is 74% Li and 16% O.", "ε∞ is 3.48. What follows is for the undistorted crystal, and leaves out any vibration that stays imaginary with the long wave's own field. By the others, 1/ε∞ − 1/ε₀, as a mean over directions, is 0.232. The longitudinal polar modes that screen most lie between 27 and 132 meV. One mean stands for them only roughly. Of all this, only ε∞ counts as a value.", "Electrons, at the zone-boundary point k = (0.5, 0.5, 0): the conductivity mass is 1.2, and α uses ⟨√m⟩² = 1.6. Summed over the polar modes, α is 4.00, and with a mean phonon of 77 meV the length √(ħ/2mω) is 5.5 Å. The polaron is bound by 328 meV, and its mass is 5.8. With the band's anisotropy, the coupling is taken to add to the polaron's mass as α = 5.41 would in a round band. By direction and band, the masses run from about 0.59 to 11 or more, so one mass stands for them only roughly. So heavy a carrier, with so short a length, may really be a small polaron, which this model doesn't describe. None of these numbers for the electrons counts as a value, since the crystal would distort.", "Holes, at the zone-boundary point k = (0.5, 0.5, 0): the conductivity mass is 3.2, and α uses ⟨√m⟩² = 4.0. Summed over the polar modes, α is 6.56, and with a mean phonon of 76 meV the length √(ħ/2mω) is 3.5 Å. The polaron is bound by 566 meV, and its mass is 90. With the band's anisotropy, the coupling is taken to add to the polaron's mass as α = 7.84 would in a round band. By direction and band, the masses run from about 2.1 to 17 or more, so one mass stands for them only roughly. The polaron's binding and mass are unsure, since so strongly coupled a carrier may well trap itself and hop, which a large polaron's model doesn't describe. None of these numbers for the holes counts as a value, since the crystal would distort.", "The remaining notes are on the crystal's structure and ground state.", "The crystal lies 6 meV per atom above another structure of this formula, a measured one (COD 1534486) in space group P2_1/c."]}, "run_times": {"this_property": ["r²SCAN DFPT Γ-point phonons, permittivity and Born charges with their ground state (16 atoms, 45 k-points, further k-points of its own for the field's response): 38 s on 16 vCPUs (Intel Xeon).", "r²SCAN single point with band energies (16 atoms, 45 k-points, bands at 189 k-points): 7 s on 16 vCPUs (AMD EPYC).", "Together these used 12 vCPU-minutes."]}}